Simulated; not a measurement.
{"series": "Loss of a proton from Cr(III) with 1 × L, at a net charge of +1", "what_changes": "the ligand L", "about": "These values are gathered from the members' own records, and the series may have further members that aren't given here. A pair of members is compared in the methods that have both. The methods disagree on it if two put it in opposite orders, each by more than any stated margin, and it's otherwise too close to tell if one is within that margin. Signs are counted likewise. A percentage is null where the mean size is within the margin. Agreement between methods doesn't show that they're right.", "quantities": [{"quantity": "pKa, with 12 outer waters", "methods_and_checks": ["Single points in def2-TZVPD and SMD water, with any CCSD(T) in a local approximation (DLPNO) and near its basis limit, on B3LYP-D4's structures and vibrations of the lowest forms that a learned potential proposed, at 25 °C. Any CCSD(T) has ωB97M-V's outer waters. All methods share their arrangements, which scatter by about 6 kJ/mol a solute, so small differences between members may be chance. Against 183 pKa values of complexes and oxoacids that were measured, or follow from measured constants, ωB97M-V's values with 12 outer waters were 1.6 powers of ten off on average (26% of their mean size), with a mean error of −0.3. The other methods' average misses were: PBE0-D3(BJ) 2.2, r²SCAN-D4 2.6, CCSD(T) 2.1 (on 81). Between like-charged cases that differ only in the ion or the ligand, the 1548 changes were off by 55% of their measured mean size, and 90% of the 1221 of a power of ten or more had the right sign. Within one oxidation state, the 563 changes were off by 80% of their measured mean size, and 85% of the 362 of a power of ten or more had the right sign. The check of ωB97M-V, whose marks were 2 powers of ten, 50% and 85%, was missed. "], "members": [{"member": "1-hydroxyethane-1,1-diphosphonate", "note": "[Cr(C₂H₆O₇P₂)(H₂O)₄]⁺ ⇌ [Cr(C₂H₅O₇P₂)(H₂O)₄] + H⁺.", "ωB97M-V": 4.5, "PBE0-D3(BJ)": 4.4, "r²SCAN-D4": 2.8}, {"member": "L-tartrate", "note": "[Cr(C₄H₄O₆)(H₂O)₄]⁺ ⇌ [Cr(C₄H₃O₆)(H₂O)₃] + H₂O + H⁺.", "ωB97M-V": 1.8, "PBE0-D3(BJ)": 1.3, "r²SCAN-D4": 1.0}, {"member": "catecholate", "note": "[Cr(C₆H₄O₂)(H₂O)₄]⁺ ⇌ [Cr(C₆H₄O₂)(OH)(H₂O)₃] + H⁺.", "ωB97M-V": 6.3, "PBE0-D3(BJ)": 5.6, "r²SCAN-D4": 4.8}, {"member": "citrate", "note": "[Cr(C₆H₆O₇)(H₂O)₄]⁺ ⇌ [Cr(C₆H₅O₇)(H₂O)₃] + H₂O + H⁺.", "ωB97M-V": 0.4, "PBE0-D3(BJ)": -1.9, "r²SCAN-D4": -1.4}, {"member": "malonate", "note": "[Cr(C₃H₂O₄)(H₂O)₄]⁺ ⇌ [Cr(C₃H₂O₄)(OH)(H₂O)₃] + H⁺.", "ωB97M-V": 6.5, "PBE0-D3(BJ)": 6.6, "r²SCAN-D4": 5.7}, {"member": "oxalate", "note": "[Cr(C₂O₄)(H₂O)₄]⁺ ⇌ [Cr(C₂O₄)(OH)(H₂O)₃] + H⁺.", "ωB97M-V": 4.1, "PBE0-D3(BJ)": 3.8, "r²SCAN-D4": 2.8}, {"member": "sulfate", "note": "[Cr(SO₄)(H₂O)₅]⁺ ⇌ [Cr(SO₄)(OH)(H₂O)₄] + H⁺. Its record lists a doubt.", "ωB97M-V": 6.2, "PBE0-D3(BJ)": 5.5, "r²SCAN-D4": 4.5}], "agreement": {"margin": 0.5, "all methods": {"on_each_member's_sign": {"agree": 6, "disagree": 0, "too_close_to_tell": 1}, "on_each_pair's_order": {"agree": 17, "disagree": 0, "too_close_to_tell": 4}}, "PBE0-D3(BJ) against ωB97M-V": {"on_each_member's_sign": {"agree": 6, "disagree": 0, "too_close_to_tell": 1}, "on_each_pair's_order": {"agree": 17, "disagree": 0, "too_close_to_tell": 4}, "mean_difference": -0.643, "mean_absolute_difference_as_percent_of_the_mean_size": 15.8, "mean_absolute_difference_in_changes_between_members_as_percent_of_their_mean_size": 29.9}, "r²SCAN-D4 against ωB97M-V": {"on_each_member's_sign": {"agree": 6, "disagree": 0, "too_close_to_tell": 1}, "on_each_pair's_order": {"agree": 17, "disagree": 0, "too_close_to_tell": 4}, "mean_difference": -1.37, "mean_absolute_difference_as_percent_of_the_mean_size": 32.2, "mean_absolute_difference_in_changes_between_members_as_percent_of_their_mean_size": 17.7}}}, {"quantity": "pKa, with no outer waters", "methods_and_checks": ["Single points in def2-TZVPD and SMD water, with any CCSD(T) in a local approximation (DLPNO) and near its basis limit, on B3LYP-D4's structures and vibrations of the lowest forms that a learned potential proposed, at 25 °C. Each species' form was chosen by ωB97M-V, allowing for outer waters, and so needn't be its lowest without them, or in another method. Against 184 pKa values of complexes and oxoacids that were measured, or follow from measured constants, ωB97M-V's values with no outer waters were 3.7 powers of ten off on average (61% of their mean size), with a mean error of −1.6. The other methods' average misses were: PBE0-D3(BJ) 3.7, r²SCAN-D4 3.6, LC-ωPBE-D3(BJ) 3.8, CCSD(T) 4.3 (on 98). Between like-charged cases that differ only in the ion or the ligand, the 1583 changes were off by 91% of their measured mean size, and 87% of the 1256 of a power of ten or more had the right sign. Within one oxidation state, the 564 changes were off by 118% of their measured mean size, and 85% of the 363 of a power of ten or more had the right sign. The check of ωB97M-V, whose marks were 2 powers of ten, 50% and 85%, was missed. "], "members": [{"member": "1-hydroxyethane-1,1-diphosphonate", "note": "[Cr(C₂H₆O₇P₂)(H₂O)₄]⁺ ⇌ [Cr(C₂H₅O₇P₂)(H₂O)₄] + H⁺.", "ωB97M-V": -1.1, "PBE0-D3(BJ)": 1.9, "r²SCAN-D4": -0.9, "LC-ωPBE-D3(BJ)": 2.6}, {"member": "L-tartrate", "note": "[Cr(C₄H₄O₆)(H₂O)₄]⁺ ⇌ [Cr(C₄H₃O₆)(H₂O)₃] + H₂O + H⁺.", "ωB97M-V": -3.9, "PBE0-D3(BJ)": -0.9, "r²SCAN-D4": -2.0, "LC-ωPBE-D3(BJ)": -1.8}, {"member": "catecholate", "note": "[Cr(C₆H₄O₂)(H₂O)₄]⁺ ⇌ [Cr(C₆H₄O₂)(OH)(H₂O)₃] + H⁺.", "ωB97M-V": 3.4, "PBE0-D3(BJ)": 5.9, "r²SCAN-D4": 4.4, "LC-ωPBE-D3(BJ)": 6.2}, {"member": "citrate", "note": "[Cr(C₆H₆O₇)(H₂O)₄]⁺ ⇌ [Cr(C₆H₅O₇)(H₂O)₃] + H₂O + H⁺.", "ωB97M-V": -6.0, "PBE0-D3(BJ)": -4.4, "r²SCAN-D4": -5.2, "LC-ωPBE-D3(BJ)": -4.9}, {"member": "malonate", "note": "[Cr(C₃H₂O₄)(H₂O)₄]⁺ ⇌ [Cr(C₃H₂O₄)(OH)(H₂O)₃] + H⁺.", "ωB97M-V": 0.5, "PBE0-D3(BJ)": 3.2, "r²SCAN-D4": 1.5, "LC-ωPBE-D3(BJ)": 3.3}, {"member": "oxalate", "note": "[Cr(C₂O₄)(H₂O)₄]⁺ ⇌ [Cr(C₂O₄)(OH)(H₂O)₃] + H⁺.", "ωB97M-V": -0.8, "PBE0-D3(BJ)": 1.8, "r²SCAN-D4": 0.2, "LC-ωPBE-D3(BJ)": 1.9}, {"member": "sulfate", "note": "[Cr(SO₄)(H₂O)₅]⁺ ⇌ [Cr(SO₄)(OH)(H₂O)₄] + H⁺. Its record lists a doubt.", "ωB97M-V": -1.4, "PBE0-D3(BJ)": 1.4, "r²SCAN-D4": -0.1, "LC-ωPBE-D3(BJ)": 1.5}], "agreement": {"margin": 0.5, "all methods": {"on_each_member's_sign": {"agree": 3, "disagree": 3, "too_close_to_tell": 1}, "on_each_pair's_order": {"agree": 18, "disagree": 2, "too_close_to_tell": 1}}, "PBE0-D3(BJ) against ωB97M-V": {"on_each_member's_sign": {"agree": 3, "disagree": 3, "too_close_to_tell": 1}, "on_each_pair's_order": {"agree": 18, "disagree": 0, "too_close_to_tell": 3}, "mean_difference": 2.6, "mean_absolute_difference_as_percent_of_the_mean_size": 106.4, "mean_absolute_difference_in_changes_between_members_as_percent_of_their_mean_size": 14.4}, "r²SCAN-D4 against ωB97M-V": {"on_each_member's_sign": {"agree": 4, "disagree": 0, "too_close_to_tell": 3}, "on_each_pair's_order": {"agree": 18, "disagree": 0, "too_close_to_tell": 3}, "mean_difference": 1.03, "mean_absolute_difference_as_percent_of_the_mean_size": 42.1, "mean_absolute_difference_in_changes_between_members_as_percent_of_their_mean_size": 16.2}, "LC-ωPBE-D3(BJ) against ωB97M-V": {"on_each_member's_sign": {"agree": 3, "disagree": 3, "too_close_to_tell": 1}, "on_each_pair's_order": {"agree": 18, "disagree": 0, "too_close_to_tell": 3}, "mean_difference": 2.59, "mean_absolute_difference_as_percent_of_the_mean_size": 105.8, "mean_absolute_difference_in_changes_between_members_as_percent_of_their_mean_size": 25.3}}}]}